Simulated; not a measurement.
{"material": "amorphous SiO₂/largely crystalline HfO₂ with an oxide layer of 50% Ge and 50% Pm", "family": "dipole layers between amorphous silica and largely crystalline hafnia", "design": {"dopant": "Pm", "codopant": "Ge", "share": 50}, "added_cations_1e14_per_cm2": {"Ge": 3.63, "Pm": 3.63}, "method": "Learned potentials made this structure. NEP89 quenched the two films, and PET-MAD relaxed them, and then, with every mass set to 25 u, melted the middle of the stack at 5000 K, held it at 3200 K for 4.5 ps, cooled it to 1400 K in 9 ps and then to 100 K, and relaxed it. r²SCAN in our DFT code at 500 eV (PAW, Γ point, dipole correction) then relaxed it for up to 12 steps, towards 0.12 eV/Å. Atoms tagged 0 stayed where the potentials put them, and those tagged 2 moved as one body. The undoped stacks' and crystalline oxides' values were calculated beforehand in our DFT code, with the same PAW files. A threshold shift is the vacuum step of a blank, which is the same stack with a layer of HfO₂, less this stack's. The learned potential is poor for open 4f shells, so it melted La in place of Pm, and only the DFT relaxation tells the two apart. There Pm is trivalent, with its 4f electrons held in the core, so their levels are left out of the gap.", "check_against_measurements": "This method missed its check: for six elements, differences between mean shifts were 0.32 V off, where 0.25 was allowed and predicting no change gives 0.44. That supports a large change's direction, and not its size. The other quantities are unchecked. No measured shift was compared for Ge. No measured shift was compared for Pm.", "limits": "There is no silicon channel, gate metal or fixed charge, and the layer was put at the interface by hand. The potentials have no explicit long-range electrostatics. PET-MAD's energies favour large dipoles more than r²SCAN's do, so it probably exaggerates differences between layers. The slab's free faces can set its gap. The melt's height is fixed by an assumed volume for each oxide, which the added thickness mostly repeats.", "note": "This is one small glass. Its step scatters from glass to glass by 0.6 to 1.2 V, depending on the layer, so only the mean of many is a prediction. A state's shares are as our DFT code divides it among the atoms, and another division would give other shares.", "caution": "Some of these results are doubtful; see the notes after them.", "zero_of_the_shifts": "The blank only adds HfO₂ to HfO₂, which should shift nothing, yet its vacuum step lies 0.26 ± 0.05 V from that of the stack with no layer, for an unknown cause. So the zero of these shifts is unsure by about that much, and those from the blank were mostly more negative than the measured ones. This layer's mean shift is negative from the blank and positive from the stack with no layer, so the calculation doesn't show which way it moves a threshold.", "threshold_shift_of_all_cells_V": {"mean": -0.233, "standard_error": 0.072, "cells": 126, "mean_from_the_stack_with_no_layer": 0.036}, "r2SCAN": {"vacuum_step_hafnia_less_silica_eV": -1.314, "slab_gap_eV": 3.979, "highest_filled_state_shares": {"O": 0.96, "Si": 0.03, "Hf": 0.0, "Ge": 0.0, "Pm": 0.01}, "lowest_empty_state_shares": {"O": 0.56, "Si": 0.03, "Hf": 0.13, "Ge": 0.26, "Pm": 0.02}, "threshold_shift_V": -0.051, "largest_force_left_eV_per_angstrom": 0.632, "dopants": {"Ge": {"effective_coordination_number": 4.16, "oxygen_bond_angstrom": 1.772, "share_of_its_oxygens_on_Si": 0.44, "share_of_its_oxygens_on_Hf": 0.5}, "Pm": {"effective_coordination_number": 5.54, "oxygen_bond_angstrom": 2.349, "share_of_its_oxygens_on_Si": 0.6, "share_of_its_oxygens_on_Hf": 0.45}}, "Si_O_Si_bridges": 38, "oxygens_on_one_Si": 20, "O_O_bonds": 0}, "structure_from_the_learned_potentials": {"cell_angstrom": [10.5, 10.5, 29.0], "elements": "O O O O O Si Si O Si Si Si Si O O O O O O Si O O O Si O Si Si O Si Si O O O O O O Si O O O O Si O O O O Si Si Si O O O Si Si Si O O O O O O O Si O O O Si O O Si Si O O Hf O O O Hf Hf O O O O Hf O O Hf O O Hf O Hf O O O Hf O O O O O Hf Hf O O O O O O O Hf O O O O O O O Hf Hf Hf Hf O O O O O Hf O O Hf Hf O O Hf Hf O O Hf Hf O Hf Hf O O Ge O O O O Ge O Pm O O O O Pm O O O Pm O Pm Ge Ge O", "tags": "0001110111010010110000111011001110100011000101001010110000100111100011111221121121211121112222111222211222222112111211222111222222121121121112211111111111111111111111", "positions_angstrom": [[0.65, 7.372, 8.524], [7.923, 1.244, 8.753], [8.606, 9.774, 5.74], [4.265, 6.815, 15.941], [2.636, 10.059, 11.222], [8.062, 6.533, 9.866], [7.054, 9.508, 6.183], [6.561, 3.269, 9.894], [7.963, 2.826, 9.093], [5.122, 2.538, 10.296], [3.577, 5.791, 7.115], [2.521, 9.459, 12.77], [9.646, 9.429, 8.048], [1.666, 3.479, 5.188], [7.088, 6.406, 11.15], [0.365, 2.667, 7.286], [8.294, 4.477, 15.912], [1.42, 8.234, 12.857], [6.63, 6.561, 6.918], [2.725, 1.775, 6.81], [2.504, 6.864, 6.516], [7.392, 6.573, 8.363], [5.069, 5.748, 15.046], [0.865, 1.424, 11.143], [9.753, 4.299, 16.681], [6.426, 0.661, 8.49], [5.48, 0.963, 9.85], [10.147, 4.146, 10.483], [10.016, 9.482, 6.48], [9.395, 3.806, 5.415], [9.283, 2.88, 9.974], [9.234, 5.397, 9.97], [0.376, 1.712, 15.412], [0.58, 0.2, 6.297], [7.998, 8.226, 13.598], [1.262, 1.297, 7.299], [8.175, 3.65, 7.728], [7.003, 2.709, 5.489], [3.798, 3.166, 9.54], [3.15, 5.027, 11.247], [0.353, 3.848, 6.139], [1.536, 0.612, 8.728], [5.041, 6.431, 7.207], [8.864, 0.04, 14.529], [3.737, 4.37, 6.369], [0.634, 7.229, 13.821], [5.783, 1.675, 5.798], [3.136, 2.977, 5.804], [0.214, 4.295, 15.379], [4.432, 2.27, 5.071], [1.913, 0.11, 13.796], [7.929, 3.869, 6.142], [2.735, 4.418, 9.772], [1.396, 0.18, 10.317], [6.676, 9.743, 7.756], [6.801, 7.912, 6.013], [5.627, 1.62, 7.433], [6.175, 0.134, 5.356], [6.291, 6.376, 14.217], [0.434, 5.36, 6.756], [0.163, 8.031, 6.063], [10.173, 8.489, 9.238], [0.398, 9.401, 10.322], [7.394, 6.35, 17.655], [8.877, 7.924, 10.002], [0.928, 6.899, 6.969], [2.892, 5.455, 8.546], [7.207, 5.324, 6.031], [8.766, 8.856, 14.803], [1.77, 4.608, 14.96], [1.15, 4.107, 9.863], [10.082, 4.022, 12.076], [1.9, 0.43, 15.853], [1.596, 0.197, 21.916], [10.341, 8.302, 23.926], [8.132, 2.484, 13.593], [6.883, 8.312, 17.917], [3.344, 1.614, 22.399], [3.932, 8.84, 13.171], [0.333, 9.445, 19.497], [6.845, 0.244, 23.871], [2.078, 6.86, 18.16], [10.342, 6.862, 22.402], [8.67, 8.125, 18.938], [3.827, 1.232, 15.744], [8.691, 5.818, 19.55], [5.092, 7.977, 22.112], [3.289, 6.411, 20.35], [1.847, 0.308, 19.602], [8.538, 0.672, 18.348], [5.093, 9.45, 23.501], [8.604, 5.448, 21.917], [3.343, 0.244, 23.872], [8.59, 7.974, 22.115], [3.278, 3.066, 17.794], [3.477, 9.644, 19.149], [5.349, 9.45, 16.921], [6.839, 8.303, 23.929], [5.093, 2.728, 22.109], [6.844, 5.493, 23.871], [5.093, 4.199, 23.5], [1.535, 5.58, 19.718], [10.286, 8.173, 14.952], [10.346, 5.493, 23.876], [3.343, 5.495, 23.874], [3.344, 8.304, 23.927], [8.604, 0.197, 21.917], [1.595, 5.447, 21.917], [10.345, 0.242, 23.874], [9.277, 1.013, 16.454], [1.937, 3.845, 18.968], [8.593, 2.725, 22.114], [3.413, 1.479, 20.309], [4.72, 2.823, 11.914], [0.106, 10.218, 16.838], [1.592, 7.975, 22.116], [6.917, 1.624, 20.3], [3.595, 7.989, 17.422], [3.342, 6.864, 22.401], [6.841, 6.864, 22.402], [1.593, 9.449, 23.502], [6.681, 9.566, 19.518], [4.629, 4.265, 18.682], [2.689, 4.092, 16.176], [5.098, 0.201, 21.916], [10.345, 3.052, 23.924], [8.594, 9.448, 23.501], [6.841, 3.054, 23.925], [1.596, 2.725, 22.112], [1.596, 4.198, 23.501], [8.659, 2.54, 19.461], [3.345, 3.053, 23.926], [9.69, 4.134, 19.951], [5.082, 5.758, 19.801], [6.842, 1.615, 22.401], [10.398, 6.683, 20.242], [2.09, 3.649, 13.579], [8.596, 4.199, 23.501], [5.15, 0.399, 19.775], [10.172, 1.336, 20.258], [8.918, 9.957, 19.908], [10.344, 1.612, 22.4], [5.094, 5.45, 21.915], [7.392, 4.048, 18.635], [3.578, 4.021, 12.609], [10.004, 5.52, 17.723], [4.223, 4.969, 13.888], [5.166, 7.341, 18.549], [1.675, 6.217, 14.634], [7.303, 1.042, 14.014], [6.915, 6.449, 20.335], [8.178, 5.242, 13.113], [6.287, 0.073, 13.109], [2.308, 9.064, 16.403], [9.553, 2.852, 17.452], [5.064, 1.546, 18.05], [0.068, 1.977, 13.092], [2.087, 1.314, 17.854], [5.592, 4.528, 16.072], [10.005, 6.386, 13.118], [5.978, 8.297, 12.57], [8.158, 8.827, 16.318], [0.133, 8.002, 17.472], [5.268, 0.668, 16.519], [6.981, 4.757, 17.073], [6.847, 1.184, 15.804]]}, "structure_after_r2SCAN": {"cell_angstrom": [10.5, 10.5, 29.0], "elements": "O O O O O Si Si O Si Si Si Si O O O O O O Si O O O Si O Si Si O Si Si O O O O O O Si O O O O Si O O O O Si Si Si O O O Si Si Si O O O O O O O Si O O O Si O O Si Si O O Hf O O O Hf Hf O O O O Hf O O Hf O O Hf O Hf O O O Hf O O O O O Hf Hf O O O O O O O Hf O O O O O O O Hf Hf Hf Hf O O O O O Hf O O Hf Hf O O Hf Hf O O Hf Hf O Hf Hf O O Ge O O O O Ge O Pm O O O O Pm O O O Pm O Pm Ge Ge O", "tags": "0001110111010010110000111011001110100011000101001010110000100111100011111221121121211121112222111222211222222112111211222111222222121121121112211111111111111111111111", "positions_angstrom": [[0.65, 7.372, 8.524], [7.923, 1.244, 8.753], [8.606, 9.774, 5.74], [5.156, 6.95, 15.805], [2.952, 10.214, 10.881], [8.254, 6.472, 9.767], [7.054, 9.508, 6.183], [6.683, 3.295, 9.838], [8.063, 2.811, 9.077], [5.282, 2.545, 10.246], [3.577, 5.791, 7.115], [3.412, 9.615, 12.352], [9.646, 9.429, 8.048], [1.666, 3.479, 5.188], [7.549, 6.28, 11.2], [0.365, 2.667, 7.286], [9.072, 4.805, 15.662], [2.496, 8.292, 12.642], [6.63, 6.561, 6.918], [2.725, 1.775, 6.81], [2.504, 6.864, 6.516], [7.392, 6.573, 8.363], [5.932, 6.052, 14.717], [0.858, 1.241, 11.241], [10.533, 4.647, 16.362], [6.426, 0.661, 8.49], [5.548, 0.96, 9.855], [10.259, 4.218, 10.334], [10.016, 9.482, 6.48], [9.395, 3.806, 5.415], [9.434, 2.91, 9.872], [9.51, 5.449, 9.593], [1.46, 1.991, 15.017], [0.58, 0.2, 6.297], [9.101, 8.21, 13.236], [1.262, 1.297, 7.299], [8.175, 3.65, 7.728], [7.003, 2.709, 5.489], [3.927, 3.151, 9.526], [3.549, 5.186, 11.075], [0.353, 3.848, 6.139], [1.536, 0.612, 8.728], [5.041, 6.431, 7.207], [9.882, 0.003, 14.251], [3.737, 4.37, 6.369], [1.668, 7.322, 13.585], [5.783, 1.675, 5.798], [3.136, 2.977, 5.804], [1.031, 4.574, 15.089], [4.432, 2.27, 5.071], [3.013, 0.212, 13.513], [7.929, 3.869, 6.142], [2.917, 4.43, 9.776], [1.497, 0.148, 10.3], [6.676, 9.743, 7.756], [6.801, 7.912, 6.013], [5.627, 1.62, 7.433], [6.175, 0.134, 5.356], [7.052, 6.956, 13.983], [0.434, 5.36, 6.756], [0.163, 8.031, 6.063], [10.241, 8.52, 9.236], [0.571, 9.312, 10.324], [8.06, 6.477, 17.438], [8.913, 7.957, 9.98], [0.928, 6.899, 6.969], [2.892, 5.455, 8.546], [7.207, 5.324, 6.031], [9.796, 8.876, 14.492], [2.612, 4.844, 14.824], [1.365, 4.019, 10.05], [10.063, 4.232, 11.919], [2.874, 0.635, 15.473], [2.754, 0.437, 21.522], [11.498, 8.542, 23.532], [9.435, 2.453, 13.992], [7.896, 8.462, 17.576], [4.501, 1.853, 22.005], [4.947, 9.155, 12.324], [1.414, 9.718, 19.029], [8.002, 0.484, 23.476], [3.02, 7.098, 17.881], [11.499, 7.102, 22.008], [9.745, 8.334, 18.53], [4.829, 1.478, 15.462], [9.81, 6.076, 19.188], [6.25, 8.216, 21.718], [4.439, 6.543, 19.96], [2.914, 0.573, 19.26], [9.686, 0.977, 17.942], [6.25, 9.69, 23.107], [9.761, 5.688, 21.522], [4.5, 0.484, 23.478], [9.747, 8.214, 21.72], [4.442, 3.184, 17.383], [4.548, 9.918, 18.82], [6.321, 9.601, 16.602], [7.996, 8.542, 23.535], [6.25, 2.968, 21.715], [8.002, 5.733, 23.477], [6.251, 4.439, 23.105], [2.616, 5.763, 19.399], [11.314, 8.255, 14.698], [11.503, 5.733, 23.482], [4.501, 5.735, 23.48], [4.501, 8.544, 23.532], [9.762, 0.436, 21.522], [2.753, 5.687, 21.523], [11.503, 0.482, 23.48], [10.288, 1.362, 15.978], [3.47, 4.122, 18.733], [9.751, 2.965, 21.72], [4.558, 1.732, 19.924], [5.051, 2.885, 11.848], [1.038, 10.453, 16.347], [2.75, 8.215, 21.721], [8.088, 1.846, 19.914], [4.552, 8.228, 17.217], [4.499, 7.104, 22.007], [7.998, 7.104, 22.008], [2.751, 9.689, 23.107], [7.816, 9.824, 19.126], [6.129, 4.563, 17.966], [3.588, 4.246, 15.939], [6.255, 0.441, 21.522], [11.502, 3.292, 23.529], [9.751, 9.688, 23.107], [7.999, 3.294, 23.531], [2.753, 2.965, 21.718], [2.753, 4.438, 23.107], [9.864, 2.83, 19.078], [4.503, 3.293, 23.532], [11.025, 4.428, 19.503], [6.267, 6.019, 19.381], [8.0, 1.855, 22.006], [11.509, 6.958, 19.888], [2.87, 3.959, 13.427], [9.754, 4.439, 23.106], [6.267, 0.618, 19.412], [11.366, 1.595, 19.883], [9.976, 10.226, 19.467], [11.502, 1.852, 22.005], [6.252, 5.689, 21.521], [8.604, 4.312, 18.391], [4.279, 4.348, 12.421], [10.876, 5.917, 17.308], [5.108, 5.419, 13.448], [6.12, 7.719, 18.392], [2.684, 6.436, 14.552], [8.441, 1.03, 13.755], [8.028, 6.764, 19.979], [9.019, 5.743, 13.281], [7.444, 0.287, 12.624], [3.283, 9.317, 16.203], [10.568, 3.17, 17.066], [6.167, 1.759, 17.677], [0.973, 2.608, 12.872], [3.123, 1.601, 17.51], [6.586, 4.719, 15.445], [11.115, 6.376, 12.908], [7.019, 8.518, 12.179], [9.108, 8.708, 15.947], [1.171, 8.282, 17.136], [6.257, 0.799, 16.174], [7.642, 4.861, 16.888], [7.836, 1.156, 15.482]]}, "notes_on_the_results": {"known_limit": "Where our DFT code holds a lanthanide's 4f shell in the core, it uses pslibrary's PAW files with an added f projector. That projector was set by agreement with VASP, so a repeat in VASP isn't wholly independent. "}, "run_times": ["melt and quench of 2 cells with the learned potential PET-MAD, 64 runs (166 atoms): 2,229 to 7,440 s each on 4 vCPUs (AMD EPYC, Intel Xeon).", "r²SCAN relaxation in our DFT code, 127 runs (166 atoms): 146 to 2,264 s each on 16 vCPUs (AMD EPYC, Intel Xeon).", "HSE06 single point in our DFT code, 4 runs (166 atoms): 524 to 1,050 s each on 16 vCPUs (AMD EPYC, Intel Xeon)."]}